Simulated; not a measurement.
{"formula": "LiFe5O8", "space_group": "P4_332", "property": "magnetocrystalline anisotropy and orbital moments", "method": {"name": "r²SCAN with spin–orbit coupling, by second variation with a local stand-in for r²SCAN's exchange–correlation kernel in the spins' response", "program": "dft", "known_error": "We haven't tested its orbital moments against measurements."}, "notes": ["The crystal and its order are cubic, so to second order in the coupling no direction is favoured. The fourth-order constant that is left isn't calculated.", "Orbital moments are means over a site's atoms, within atomic spheres, in second variation, and positive where parallel to the atom's spin.", "The finest k-mesh has 27 points, with 306 empty bands and a smearing of 0.05 eV.", "The remaining notes are on the crystal's structure and ground state.", "In our tests on oxides, the gap in r²SCAN with a U missed measured ones by 0.5 eV on average, and was about as often too wide as too narrow.", "r²SCAN+U can choose the wrong magnetic order, or give one to a crystal that really has none."], "values": {"anisotropy_constant_MJ_per_m3": null, "spin_magnetisation_T": 0.4, "orbital_moments_μB": {"spins along a": {"Fe1": 0.014, "Fe2": 0.013}}}, "measured": ["Measured: saturation magnetisation 0.39 T (saturation)."], "structure": {"cell": {"a": 8.344}, "sites": [["Li", "4a", 0.125, 0.125, 0.125], ["Fe", "8c", 0.4979, 0.4979, 0.4979], ["Fe", "12d", 0.125, 0.6325, 0.6175], ["O", "8c", 0.3655, 0.3655, 0.3655], ["O", "24e", 0.1166, 0.1176, 0.8723]], "relaxed_in": "r²SCAN+U (U = 2.5 eV on Fe)", "starting_structure": "a measured one from the Crystallography Open Database"}, "ground_state": {"method": "r²SCAN+U", "program": "dft", "energy_above_hull_meV_per_atom": 0, "magnetic_order": "ferrimagnetic"}, "notes_on_the_results": {"notes": ["In the calculated order, spins are parallel out to 3.00 Å, and opposed in all of the Fe1–Fe2 pairs at 3.40 Å and in all at 3.46 Å. An element's sites are numbered as they come in the structure. The real crystal's pattern can be another.", "Spin–orbit coupling is added to the collinear state by second variation. In r²SCAN the spin moments within atomic spheres are Fe1 −3.56, Fe2 3.80, O1 0.11, O2 0.07 μB. This calculation leaves out the U, so its moments and gap differ from the ground state's. Without spin–orbit coupling, and on a rough k-mesh, the gap is about 1.2 eV."]}, "run_times": {"this_property": ["r²SCAN single point with force-theorem magnetic anisotropy (56 atoms, 3×3×3 k-mesh, spin-polarised): 88 s on 16 vCPUs (AMD EPYC)."]}}